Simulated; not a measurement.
{"formula": "NiTi6N4", "space_group": "Cmcm", "property": "plasma frequency and Fermi velocity", "method": {"name": "r²SCAN", "program": "The DFT code and BoltzTraP2 26.3.1", "known_error": "In our tests on 28 metals, its plasma frequencies missed the measured ones by 13% in the median and were mostly too high, most of all in the magnets Fe and FeSn, at 1.7 and 2.6 times the measured."}, "notes": ["BoltzTraP2 interpolated the bands from 1104 irreducible k-points. The sums over the Fermi surface are at 300 K, without spin–orbit coupling. The plasma frequency is Drude's, unscreened. All electrons are taken to have one mean free path λ, which isn't calculated. Correlations that make electrons heavier are left out."], "structure": {"cell": {"a": 3.015, "b": 10.124, "c": 15.743}, "sites": [["Ni", "4c", 0, 0.1607, 0.25], ["Ti", "4a", 0, 0, 0], ["Ti", "4c", 0, 0.8472, 0.25], ["Ti", "8f", 0, 0.2766, 0.0795], ["Ti", "8f", 0, 0.4611, 0.6526], ["N", "8f", 0, 0.0926, 0.6216], ["N", "8f", 0, 0.363, 0.5401]], "relaxed_in": "r²SCAN", "starting_structure": "a calculated one from the Alexandria database"}, "values": {"plasma_frequency_eV": 2.98, "rms_fermi_velocity_1e5_m_per_s": 2.81, "resistivity_times_mean_free_path_1e-16_ohm_m2": 17.0, "lowest_plasma_frequency_eV": 2.34, "highest_plasma_frequency_eV": 3.74, "resistivity_times_mean_free_path_along_best_axis_1e-16_ohm_m2": 11.0, "resistivity_times_mean_free_path_along_worst_axis_1e-16_ohm_m2": 25.4}, "ground_state": {"method": "r²SCAN", "program": "dft", "energy_above_hull_meV_per_atom": 2, "magnetic_order": "none"}, "notes_on_the_results": {"notes": ["The plasma frequency is 3.74 eV along a, 2.67 along b and 2.34 along c, with a root mean square of 2.98. On their own k-mesh, these sums have 0.47 states per eV and atom at the Fermi level.", "The resistivity times λ is 11.0 × 10⁻¹⁶ Ω m² along a, 21.6 along b and 25.4 along c, with a harmonic mean of 17.0."]}, "run_times": {"this_property": ["r²SCAN single point with band energies, 8 runs (22 atoms, 216 k-points): from 14 s (bands at 172 k-points) to 65 s (bands at 320 k-points) on 16 vCPUs, summing to 4.3 min.", "BoltzTraP2, band interpolation and Boltzmann transport, 4 runs (22 atoms, 12 bands): from 4 s (172 irreducible k-points) to 9 s (1,104 irreducible k-points) on 4 vCPUs (Intel Xeon), summing to 22 s.", "Together these used 71 vCPU-minutes."]}}